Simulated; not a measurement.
{"molecule": "GeHI3", "what": "The cross section and rate for the ionisation of triiodogermane by electrons, with its polarisability, in the gas", "formula": "HGeI3", "about": "Each species is calculated as one molecule in vacuum, in its lowest form found. Molecules are chosen to fill series, and some have never been made.", "series": ["The ions of MHI3, in the gas", "The ions of GeI3X, in the gas", "The ions of GeHX3, in the gas", "The ions of GeH₄₋ₙIₙ, in the gas", "The ions of GeHIₙ, in the gas"], "method": {"structure": "The lowest form found of the neutral, a singlet, from starts that the learned potential OrbMol-v2 proposed. It was relaxed in ωB97X-D3(BJ), in PySCF.", "cross_section": "The binary-encounter-Bethe (BEB) model of Kim and Rudd (Phys. Rev. A 50, 3954), a formula with no fitted constant, on the binding and kinetic energies of Hartree–Fock orbitals from PySCF 2.15.1. Those are in def2-TZVP. The level with the largest share (71%) of the orbital that ωB97X-D3(BJ)'s ion lacks is moved to ωB97M-V's vertical ionisation energy, as is any that lies above that, and the others keep Hartree–Fock's energies, which are often too deep. The rates depend strongly on those levels, so they're rougher than the peak. It's the total over all the ions that a collision gives, but leaves out excitation followed by autoionisation. Orbitals of like energies are listed together. Atoms beyond Ne have that basis uncontracted, and SBKJC core potentials, after Huo and Kim (Chem. Phys. Lett. 319, 576). Ionisation from those cores is left out.", "on_G₀W₀'s_levels": "The same sum, on ωB97X-D3(BJ)'s orbitals in that basis, with their binding energies from PySCF's G₀W₀ (density-fitted, by analytic continuation), and with no level moved. Each estimates a band of the photoelectron spectrum, without spin–orbit coupling, though beyond about 20 eV a real band often breaks up into satellites. Levels that DFT puts deeper than 40 eV only keep DFT's energies, and are marked so. A level's make-up is Löwdin's, in the free atoms' orbitals.", "dipole_and_polarisability": "ωB97M-V without its VV10 term, in PySCF, with all electrons in x2c-TZVPPall and diffuse functions. The polarisability is the electronic part alone, from the dipole in small static fields."}, "checks_against_measurements": ["On 13 measured peak cross sections of main-group molecules (etchants, CO2 and halides of Si, Ga, Ge and Sn), BEB on Hartree–Fock's levels is off by a mean of 1.54 Å² (20.6%), and it misses the limits that were set beforehand (20% in values, 50% in their differences, and 85% of those with the right sign). Its mean signed error is -9.8%, and its largest is 3.71 Å². Its differences between related molecules are 38% off, and 10 of the 11 that are clearly not zero have the right sign. On those 13, BEB on G₀W₀'s levels is off by 22.7%, and misses the limits too. On 7 more (alcohols, oxides of nitrogen and C2H2), which are too few to judge, the two are off by 12.5% and 20.6%, or 16.1% and 19.5% with a rough value for SiMe4.", "The rates, and the cross sections away from the peak, aren't checked.", "On 240 measured photoelectron bands up to 20 eV, of 50 small closed-shell molecules with no metal (matched in order), G₀W₀ is off by a mean of 0.24 eV (1.6%) and at most 1.0 eV, which passes the limit of 3% that was set beforehand. On 58 measured first bands of closed shells, many with heavy atoms, G₀W₀ is off by a mean of 0.15 eV (1.3%) and at most 0.5 eV, which passes the limit of 3% that was set beforehand. Radicals' aren't checked.", "On 16 measured polarisabilities (of hydrides, halides, three metallocenes and OsO4), ωB97M-V is off by a mean of 0.31 Å³ (3.6%), which passes the limit of 6% that was set beforehand, as do its trends. It had no case like this one, so this counts as unchecked."], "vertical_ionisation_energy_eV": {"ωB97M-V": 9.58, "PBE0-D3(BJ)": 9.14, "r²SCAN-D4": 8.96, "B2GP-PLYP-D3(BJ)": 9.45, "CCSD(T)": 9.46}, "Hartree–Fock_orbitals_[binding_eV,kinetic_eV,electrons]": [[10.1, 14.1, 2, "moved to the ionisation energy"], [10.3, 13.8, 4], [10.7, 13.7, 2], [10.9, 12.8, 4], [12.8, 12.6, 4], [14.0, 12.6, 2], [19.1, 11.3, 2], [24.6, 10.4, 4], [26.0, 8.1, 2]], "BEB_cross_section_Å²": {"10 eV": 0.0916, "12 eV": 1.74, "15 eV": 5.37, "20 eV": 10.3, "30 eV": 15.8, "50 eV": 18.7, "70 eV": 18.4, "100 eV": 16.7, "200 eV": 12.1, "500 eV": 6.56, "1000 eV": 3.86}, "its_peak": {"eV": 54, "Å²": 18.8}, "BEB_rate_coefficient_for_Maxwellian_electrons_m³_per_s": {"kT = 2 eV": {"value": 8.6e-16, "with_the_methods'_highest_and_lowest_ionisation_energies": [8.6e-16, 9.8e-16]}, "kT = 3 eV": {"value": 6.5e-15, "with_the_methods'_highest_and_lowest_ionisation_energies": [6.5e-15, 7.1e-15]}, "kT = 5 eV": {"value": 3.8e-14, "with_the_methods'_highest_and_lowest_ionisation_energies": [3.8e-14, 4e-14]}, "kT = 10 eV": {"value": 1.7e-13, "with_the_methods'_highest_and_lowest_ionisation_energies": [1.7e-13, 1.7e-13]}}, "on_G₀W₀'s_levels": {"G₀W₀_levels_[binding_eV,kinetic_eV,electrons,make-up]": [[9.7, 14.3, 2, "100% I 5p"], [9.9, 14.0, 4, "99% I 5p"], [10.2, 14.0, 2, "88% I 5p"], [10.4, 13.0, 4, "99% I 5p"], [12.2, 12.7, 4, "68% I 5p, 25% Ge 4p"], [13.2, 12.6, 2, "36% Ge 4p, 34% I 5p"], [17.5, 11.5, 2, "34% Ge 4s, 25% I 5s"], [21.4, 10.6, 4, "87% I 5s"], [22.6, 8.2, 2, "67% I 5s, 24% Ge 4s"]], "BEB_cross_section_Å²": {"10 eV": 0.0831, "12 eV": 2.25, "15 eV": 6.34, "20 eV": 11.6, "30 eV": 17.5, "50 eV": 20.4, "70 eV": 19.9, "100 eV": 18.0, "200 eV": 12.9, "500 eV": 6.99, "1000 eV": 4.1}, "its_peak": {"eV": 53, "Å²": 20.5}, "BEB_rate_coefficient_for_Maxwellian_electrons_m³_per_s": {"kT = 2 eV": 1.1e-15, "kT = 3 eV": 7.7e-15, "kT = 5 eV": 4.3e-14, "kT = 10 eV": 1.9e-13}, "agreement": "Its first level, at 9.71 eV, is 1% below ωB97M-V's vertical ionisation energy without its spin–orbit shift. Its peak is 9% above that on Hartree–Fock's levels, and its rate at kT = 3 eV is 19% above theirs."}, "in_ωB97M-V": {"dipole_moment_D": 0.72, "mean_polarisability_Å³": 20.5}, "atoms_in_ωB97X-D3(BJ)_Å": "Ge 0.000 0.000 0.000; H 0.366 -1.479 0.081; I 0.100 0.746 -2.353; I 1.597 1.323 1.341; I -2.289 0.347 0.863", "run_times": ["ωB97X-D3(BJ) relaxations of a neutral species, with its vibrations, and its single points in four functionals and with spin–orbit coupling, and its ions at that structure, its Hartree–Fock orbitals and its dipole in small fields, in PySCF (5 atoms): 729 s on 8 vCPUs (AMD EPYC).", "ωB97X-D3(BJ) single points of a neutral and its cation, with the neutral's Hartree–Fock orbitals and G0W0 levels, in PySCF (5 atoms): 134 s on 8 vCPUs (AMD EPYC)."]}